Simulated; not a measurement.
{"formula": "Y2CTe", "space_group": "R-3m", "property": "optical response and colour of a metal", "method": {"name": "r²SCAN", "program": "dft", "known_error": "In our tests on 21 metals, its reflectance near 633 nm missed the measured one by 4 percentage points in the median, but by 19 to 28 in copper, TiN and AuAl₂, and in an earlier test by 38 in VN."}, "notes": ["The spectrum is that of independent particles, without local fields or spin–orbit coupling. The free electrons' damping isn't calculated, but taken as 0.1 eV. The transitions between bands are smeared by 0.1 eV, and their lifetimes, which would smooth peaks and dips, are left out.", "A reflectance is a flat surface's at normal incidence, and the colour is that of its mirror reflection in daylight. They and ε are means over polarisations. The film is free-standing and has that mean ε, and the sunlight is AM1.5G. The sphere is far smaller than the wavelength, and a value for a range is a mean over photon energy. The dip is the lowest clear local minimum from 390 to 750 nm, and its place is only rough."], "caution": "Some of these results are doubtful; see the notes after them.", "values": {"unscreened_plasma_energy_of_free_electrons_eV": null, "polarisation_of_plasmon_and_onset": "none, as they are those of the mean ε", "lowest_plasmon_eV": null, "interband_onset_eV": null, "reflectance_percent": {"450 nm": 25, "550 nm": 37, "633 nm": 37, "650 nm": 37}, "permittivity_at_633_nm": {"ε1": 9.8, "ε2": 9.3}, "dip_in_reflectance": {"wavelength_nm": 440, "reflectance_percent": 23}, "interband_ε2": {"0.5 eV": 0.42, "0.75 eV": 2.7, "1 eV": 5.7, "1.25 eV": 6.8, "1.5 eV": 7.4, "2 eV": 9.4, "3 eV": 4.6, "5 eV": 9.9}, "colour_CIELAB": {"L*": 67, "a*": -5, "b*": 12, "C*": 13}, "sunlight_absorbed_by_an_opaque_piece_percent": 65, "daylight_through_a_10_nm_film_percent": 40, "width_of_hyperbolic_range_eV": 0.0, "absorption_of_a_small_sphere_in_water_um2_per_um3": {"400 to 700 nm": 12, "700 to 1350 nm": 3.4}, "mean_interband_ε2_from_800_to_2500_nm": 4.8}, "structure": {"cell": {"a": 3.854, "c": 20.909}, "sites": [["Y", "6c", 0, 0, 0.2706], ["C", "3a", 0, 0, 0], ["Te", "3b", 0, 0, 0.5]], "relaxed_in": "r²SCAN", "starting_structure": "a calculated one from the Alexandria database"}, "ground_state": {"method": "r²SCAN", "program": "dft", "energy_above_hull_meV_per_atom": 6, "magnetic_order": "none"}, "notes_on_the_results": {"notes": ["In this method it is a semimetal, whose few free carriers depend on how the Fermi level is smeared. Their plasma energy comes out about 1.5 eV (1.6 across c and 1.2 along c), which is too rough to count as a value, and the plasmon gets none either.", "Up to 8 eV, the mean ε₂ of the transitions between bands has local peaks of 9.8 at 2.2 eV and 11 at 4.7 eV. It is already over 1 at 0.3 eV, the lowest energy that is looked at, so no onset is given. But it falls under 1 higher up. Counting only energies below 5 eV, it stays there longest from 0.44 eV, and that stretch ends at 0.67 eV.", "Between 0.5 and 5 eV, a small sphere of it in water absorbs with its most prominent peak at 2.68 eV, where its cross-section for each volume is 20 μm² per μm³ and ε is 2.4 + 5.6i for the polarisation that absorbs most. By 5 eV that cross-section has risen further, to 39. The sphere's plasmon needs ε₁ near −3.5 and a small ε₂.", "From 6.34 eV to 6.77 eV, ε₁ is negative for one polarisation and positive for another, and that is the widest of several such stretches. But to count as hyperbolic it has to be larger in size than ε₂ in both, and no such range is 0.05 eV wide. Within that stretch it comes nearest at 6.56 eV, where ε is 0.97 + 7.7i across c and −1.2 + 9.4i along c.", "The remaining notes are on the crystal's structure and ground state.", "The crystal lies 6 meV per atom above another structure of this formula, one from OQMD in space group P6_3/mmc."]}, "run_times": {"this_property": ["r²SCAN single point with independent-particle optics (4 atoms, 864 k-points, 58 bands, k·p interpolation between the k-points): 26 s on 4 vCPUs (AMD EPYC)."]}}